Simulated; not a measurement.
{"formula": "AuGa5Te8", "space_group": "C2", "property": "band gap under pressure", "method": {"name": "r²SCAN+rVV10, from cells of slightly less and more volume with the shape and atoms relaxed, at 0 K", "program": "dft", "known_error": "In our tests of r²SCAN on nine mostly stiff crystals without moments, the gap's dE/d ln V was on average 1.0 eV from the measured one and its dE/dP 7 meV per GPa, though a soft crystal's error per GPa can be many times that."}, "notes": ["The remaining notes are on the crystal's structure and ground state.", "The ground state's two gaps alone don't show whether spin–orbit coupling has inverted the bands.", "Without spin–orbit coupling, a narrow gap in r²SCAN+rVV10 of a compound of Sb, Te, Hg or Tl can be too wide as well as too narrow.", "With spin–orbit coupling a gap in r²SCAN+rVV10 is usually too narrow, unless the bands are inverted, so it needn't be nearer the real one than the gap without."], "caution": "Some of these results are doubtful; see the notes after them.", "structure": {"cell": {"a": 8.474, "b": 11.872, "c": 8.479, "beta": 90.29}, "sites": [["Au", "2a", 0, 0, 0], ["Ga", "2a", 0, 0.4861, 0], ["Ga", "2b", 0, 0.0105, 0.5], ["Ga", "2b", 0, 0.4974, 0.5], ["Ga", "4c", 0.2351, 0.2481, 0.2494], ["Te", "4c", 0.0079, 0.6304, 0.2475], ["Te", "4c", 0.0274, 0.1363, 0.7466], ["Te", "4c", 0.2448, 0.868, 0.4825], ["Te", "4c", 0.2492, 0.3596, 0.9846]], "relaxed_in": "r²SCAN+rVV10", "starting_structure": "a guess, made by putting other elements into another crystal's structure, and relaxing or resizing it with learned potentials"}, "values": {"gap_slope_with_pressure_meV_per_GPa": 12.3, "gap_slope_with_log_volume_eV": -0.46, "least_direct_gap_slope_with_log_volume_eV": -0.46, "hydrostatic_bulk_modulus_GPa": 37.2}, "ground_state": {"method": "r²SCAN+rVV10", "program": "dft", "energy_above_hull_meV_per_atom": 4, "band_gap_eV": 0.22, "band_gap_with_spin_orbit_eV": 0.09, "magnetic_order": "none"}, "notes_on_the_results": {"notes": ["With 1% less and more volume (steps of 0.01 in ln V), and the shape and atoms relaxed, the pressure changes by +0.38 and −0.36 GPa, which is a bulk modulus of 37.2 GPa. Each 1% of volume changes a by 0.35%, b by 0.30% and c by 0.35%, and the angles too.", "The r²SCAN+rVV10 gap changes by +4 meV when squeezed and by −5 meV when stretched, so dE/d ln V is −0.46 eV and dE/dP is 12.3 meV per GPa.", "The gap stays direct, so the least direct gap has nearly the same slope.", "A slope of under 1 eV in the volume is within the method's error, so even its sign is unsure.", "Spin–orbit coupling more than halves the gap in r²SCAN+rVV10, so these values, which leave it out, may be far off."]}, "run_times": {"this_property": ["r²SCAN+rVV10 relaxation in a fixed cell, 9 runs (14 atoms, 5×5×5 k-mesh): from 17 s (1 step) to 97 s (5 steps) on 16 vCPUs (Intel Xeon), summing to 8.1 min.", "r²SCAN+rVV10 single point with band energies, 3 runs (14 atoms, 63 k-points, bands at 113 k-points): 43 to 51 s each on 16 vCPUs (Intel Xeon), summing to 2.4 min.", "Together these used 2.8 vCPU-hours."]}}